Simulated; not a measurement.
{"material": "amorphous Al₆₁Si₃₉ oxide", "nominal_atomic_percent": {"Al": 22.63, "O": 62.89, "Si": 14.47}, "how_its_cells_were_made": "The learned potential PET-MAD-S 1.6 cooled 6 melts of about 97 atoms (starting temperature 3500 to 4000 K) at 78 to 89 K/ps, with its pressure corrected to DFT's, to 45% of their starting temperature, and then to 300 K in a few ps. VASP, in r²SCAN+rVV10 without spin, then relaxed each glass's atoms and volume at 0 K. Springs kept the hot anions from pairing. So fast a quench leaves more disorder than a real glass has, and the composition may really crystallise or unmix.", "cell": "Number 4 of 6. One cell's values scatter about the glass's.", "atoms_in_the_cell": {"Al": 22, "O": 61, "Si": 14}, "structure": {"method": "A learned potential's quench, last relaxed in r²SCAN+rVV10 by our DFT code.", "cubic_cell_side_angstrom": 10.576, "positions_angstrom": {"Al": [[0.78, 3.4, 9.86], [10.31, 7.81, 7.91], [6.82, 0.37, 6.37], [0.27, 9.44, 2.97], [7.98, 9.67, 9.21], [0.63, 6.96, 3.91], [6.19, 7.65, 9.39], [9.3, 9.15, 5.33], [9.15, 2.0, 10.06], [6.95, 1.11, 0.91], [1.14, 6.54, 1.16], [3.02, 5.27, 10.27], [5.69, 3.01, 7.05], [7.9, 6.26, 3.89], [4.32, 7.38, 1.6], [3.43, 3.11, 3.6], [6.52, 8.17, 5.04], [3.76, 0.76, 5.78], [5.82, 3.4, 10.24], [3.75, 1.87, 10.25], [8.15, 4.35, 1.43], [1.41, 9.7, 6.08]], "O": [[1.67, 2.96, 2.53], [9.64, 4.18, 6.68], [9.85, 9.44, 8.73], [8.03, 0.13, 7.67], [10.29, 10.5, 6.28], [5.05, 6.23, 2.71], [7.91, 2.68, 0.65], [4.79, 3.56, 2.65], [6.98, 10.46, 2.17], [5.44, 1.79, 0.39], [3.99, 0.57, 9.1], [5.34, 7.49, 0.24], [3.4, 6.52, 6.56], [1.0, 5.52, 2.75], [6.32, 3.0, 8.67], [0.7, 0.42, 2.43], [7.1, 6.54, 5.51], [1.46, 8.27, 7.34], [0.82, 7.93, 2.36], [4.04, 3.8, 10.18], [9.69, 3.83, 2.07], [6.15, 9.46, 9.01], [2.91, 6.52, 0.98], [5.1, 10.46, 6.79], [9.15, 9.68, 3.56], [5.94, 7.0, 7.83], [0.22, 2.09, 0.41], [9.66, 3.81, 9.35], [3.57, 1.6, 4.33], [7.8, 5.33, 7.98], [8.51, 5.97, 0.9], [3.83, 8.74, 2.62], [1.08, 5.71, 5.56], [1.51, 3.35, 6.69], [2.91, 9.71, 5.1], [2.12, 2.52, 9.01], [7.44, 9.6, 5.43], [0.52, 8.81, 4.71], [9.25, 8.01, 6.59], [7.25, 4.83, 3.07], [0.13, 3.57, 4.43], [8.15, 0.45, 10.31], [6.33, 4.61, 0.85], [3.96, 2.36, 6.96], [10.33, 6.12, 8.29], [10.57, 7.31, 10.57], [4.86, 8.19, 5.03], [2.71, 1.3, 0.91], [3.17, 4.5, 4.62], [2.17, 0.7, 6.83], [1.38, 4.77, 0.12], [6.53, 1.96, 5.96], [9.52, 6.63, 4.04], [2.73, 6.35, 8.95], [2.55, 7.16, 4.27], [3.82, 8.66, 8.21], [8.0, 7.89, 9.66], [7.19, 7.94, 3.37], [10.04, 1.51, 8.55], [8.74, 8.62, 1.34], [5.67, 4.65, 6.5]], "Si": [[4.72, 9.98, 8.35], [9.01, 7.36, 0.34], [2.41, 2.24, 7.44], [9.68, 0.21, 7.76], [0.43, 4.2, 5.86], [7.9, 9.23, 2.57], [2.87, 7.42, 7.81], [5.7, 4.82, 2.38], [3.58, 8.51, 4.17], [2.73, 5.85, 5.28], [1.32, 1.59, 1.57], [9.33, 4.89, 8.12], [0.41, 4.02, 2.91], [6.61, 5.82, 6.97]]}}, "density": {"method": "The volume that VASP's r²SCAN+rVV10 gave after the learned potential's quench.", "known_error": "It was 4% from the measured density (root mean square) in 45 oxide glasses and dense films.", "g_per_cm3": 2.75}, "thermal_conductivity": {"method": "Calculated by the harmonic theory of Allen and Feldman, in r²SCAN+rVV10 without spin, by our plane-wave PAW DFT code. That relaxed the cell's atoms again at its volume, to 0.003 eV/Å, and found its force constants by perturbation theory, at 500 eV and Γ. They were interpolated to 4×4×4 wavevectors, with the long-ranged forces of the Born charges. A mode's diffusivity sums its couplings to the others by the heat flux, and we gave that sum's delta function a Gaussian's standard deviation of 1.5 meV, which is four spacings of the lower half of the modes. The modes have Bose–Einstein statistics, and the structure is frozen at every temperature. Anharmonicity, the long free paths of sound waves, any electrons' heat and a film's interfaces are left out.", "known_error": "It usually reads low, and it failed its check on films. For about 55 bulk oxide glasses at room temperature, it gave a median 0.8 of the measured value, and 0.65 to 1.1 for eight in ten. About a quarter of those were measured as diffusivities, which we multiplied by our own heat capacities. For 19 oxide and nitride films the median was 0.8 too, but that range was 0.5 to 1.6, and it predicted the changes between one laboratory's films no better than assuming none. In–Zn and In–Ga–Zn oxides read 0.45 to 0.75, and no oxide of Hf or Zr could be checked. Other temperatures are nearly unchecked, and the cold values can be much lower still, as Si₃N₄'s was at 100 K.", "at_300_k_w_per_m_k": 1.14, "along_x_y_and_z_at_300_k_w_per_m_k": [1.15, 1.21, 1.07], "by_temperature_w_per_m_k": {"100 K": 0.492, "150 K": 0.735, "200 K": 0.915, "250 K": 1.05, "300 K": 1.14, "400 K": 1.27, "500 K": 1.35, "600 K": 1.39}}, "dielectric_response": {"method": "Perturbation theory in r²SCAN+rVV10 by our DFT code, on a shifted 2×2×2 mesh, with the ions' part from the harmonic modes at Γ. One soft mode can dominate that part in a cell.", "known_error": "These weren't themselves checked against measurements. In 356 oxide cells both constants were a median 2% above those of a method in VASP, whose static constant erred by about 25% against measured oxides. That one was 1.6 to 1.8 times too high for five of nine films with much La or Zr, and only 0.4 to 0.6 of the four highest measured constants, those of Nb₂O₅, SrTa₂O₆, LaLuO₃ and a bismuth borate.", "electronic_dielectric_constant": 2.54, "static_dielectric_constant": 6.29, "mean_born_charges_e": {"Al": 2.75, "O": -1.73, "Si": 3.2}}, "run_times": ["r²SCAN+rVV10 relaxation, perturbation theory with a field and Allen–Feldman sums in our DFT code (97 atoms): 308 s on 16 vCPUs (AMD EPYC)."]}